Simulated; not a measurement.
{"property": "binding of a point defect to a dislocation", "host": "ZnTe", "host_structure": "zinc-blende", "dislocation": "perfect screw dislocation", "burgers_vector": "1/2⟨110⟩, 4.32 Å long", "line": "⟨110⟩", "form": "another bonding, which relaxed from the start 'glide set, reconstructed with a double period'", "defect": "Fe in place of Zn", "series": ["Substitutes for Zn, and its vacancy, at the perfect screw dislocation (glide set) in ZnTe, by defect", "Fe in place of Zn at the dislocations of ZnTe, by dislocation"], "definition": "The defect's energy in the perfect crystal less that at its best place found at the core, each over the same cell without it, so that a positive value means attraction. The defect is defined by the atoms added and removed, and may take any shape. The main value has the Fermi level at the middle of each method's own gap, and on each side the charge that HSE06 makes stable there, among those found. The cores' own bands keep their filling.", "cell": "A periodic cell of 576 atoms, 17.3 Å long along the line, has two straight dislocations of opposite sign. Each lies 21 Å from the nearest other, and the cell was strained to cancel its mean stress, except along the line. They were begun undissociated, and the cell is too small for widely split partials. One dislocation takes the defect.", "method": "Plane-wave PAW DFT in our DFT code, at 0 K, with no vibrations or spin–orbit coupling. Every run has a cutoff of 330 eV (the middle of its fade, and below the program's default for many elements), with our DFT code's larger frozen core for Te, and Gaussian smearing of 0.01 eV. r²SCAN relaxed the structures, at its own lattice. The values in HSE06 and a dielectric-dependent r²SCAN hybrid (12.7% exact exchange, which is 1/ε∞ in r²SCAN) are single points on those. Each supercell's energy follows our DFT code's search for lower electronic states, magnetic ones included. The exceptions are these runs, which lacked the memory for it, and began from r²SCAN's moments, or had no spin where it had none: HSE06 in the perfect crystal, at the charge 0. Of those, each open shell was also run with its total moment 2 μB higher, and where possible lower, and takes the lowest energy. The reference is a perfect supercell of 576 atoms with the same length along the line. Forces are under 0.02 eV/Å, at the k-point (¼, ¼, ¼). Charged cells have Kumagai and Oba's correction, with r²SCAN's static permittivity (a mean of 10.5), and the two cells are aligned by the potential at the atoms farthest from the cores. A charge counts only where our own test finds its carriers bound to the defect, and not spread through the cell or along a core. A carrier that only a hybrid's own relaxation would trap is missed.", "search": "At the core the learned potential PET-OMat made 56 relaxations, from unlike sites and from random leaps. At each charge of the main search another learned potential relaxed 35 starts. DFT relaxed 26 structures: the lowest of those and some sites picked for their strain or bonding, and at other charges its own lowest and some with a bond opened. The perfect crystal was searched likewise, with 5 in DFT.", "known_errors": "This kind of calculation missed its small check against measurements. In Si, r²SCAN binds neutral O 44% and neutral B 90% more strongly than measured, and neutral Au 53% more weakly, though measurements average over sites. A weaker check of sites, mostly against images of nitride alloys, passed with 9 of 10: in eight cases in GaN, AlN and diamond (four from one experiment) r²SCAN puts the solute on the observed side of the core, as its size alone would, and in GaN it picks the dislocation that gathers more Al, but not the one that gathers more Mg. Binding energies in other hosts, and the charge levels, are unchecked. In 15 repeats, a cell with 1.8 times the atoms changed r²SCAN's binding by 0.025 eV (3%) on average, and by up to 0.08 eV (20%) for a charged dopant in GaAs. In 5, a longer line changed it by 0.016 eV (1%) on average. In 29 random cases, two searches from different seeds, one twice as wide and neither with exchanges of atoms, gave main values within 0.05 eV in 25. For a vacancy and an interstitial in SiC they differed by 0.6 and 0.7 eV (19 and 66%). In 6 cases the energy at some charge differed by over 0.1 eV, so the other charges and the levels are less sure. On 67 bindings in 14 semiconductors, r²SCAN in VASP differed by 0.024 eV (2%) on average, and at most by 0.18 eV (43%), for Cu in InP. That leaves out five in which VASP ended in another spin state, and those in which it gave no value. In 58 tests of r²SCAN, PBEsol and RPBE on small cells, these settings gave forces within 0.5% of those at 600 eV with the default cores.", "charge": {"at_the_core": 0, "in_the_perfect_crystal": 0}, "binding_energy_eV": {"r²SCAN": 0.16, "HSE06": 0.18, "dielectric-dependent r²SCAN hybrid": 0.18}, "agreement": "All find attraction. They span 0.02 eV, or 12% of their mean size.", "by_charge": {"+2": {"r²SCAN at the core": "leaves holes in a band", "r²SCAN in the perfect crystal": "leaves holes in a band"}, "+1": {"r²SCAN at the core": "4 Te at 2.54–2.64 Å, 5.0 μB", "r²SCAN in the perfect crystal": "4 Te at 2.62 Å, 5.0 μB", "binding_eV": {"r²SCAN": 0.31, "HSE06": 0.35}}, "0": {"r²SCAN at the core": "4 Te at 2.66–2.79 Å, 4.0 μB", "r²SCAN in the perfect crystal": "4 Te at 2.64–2.65 Å, 4.0 μB", "binding_eV": {"r²SCAN": 0.16, "HSE06": 0.18}}, "−1": {"r²SCAN at the core": "4 Te at 2.59–2.67 Å, 3.0 μB", "r²SCAN in the perfect crystal": "4 Te at 2.61 Å, 3.0 μB", "binding_eV": {"r²SCAN": 0.15, "HSE06": 0.17}}, "−2": {"r²SCAN at the core": "leaves electrons in a band", "r²SCAN in the perfect crystal": "leaves electrons in a band"}}, "charge_levels": {"about": "Transitions between the charges that count, in eV above the perfect crystal's valence edge, so with no shallow, hydrogen-like ones. HSE06 has only the charges that r²SCAN makes stable, or nearly so, in or near its gap, at the core or in the crystal. The core's are given only within the window in which the clean core stays neutral, as judged by the clean array's bands and by opening or forming a bond to trap two carriers, with like trials of one. Here it's narrowed by a deeper trap, which separate runs found by relaxing a guest's charged form without the guest.", "r²SCAN": {"crystal's_gap": 1.8, "in_the_perfect_crystal": {"+1/0": 0.08, "0/−1": 1.3}, "window": [0.12, 1.45], "at_the_core": {"+1/0": 0.22, "0/−1": 1.31}, "binding_eV_with_the_Fermi_level_at_the_window's_ends": [0.26, 0.15]}, "HSE06": {"crystal's_gap": 2.24, "in_the_perfect_crystal": {"0/−1": 1.82}, "window": [0.3, 1.84], "at_the_core": "none found", "binding_eV_with_the_Fermi_level_at_the_window's_ends": [0.18, 0.17]}}, "by_place": {"about": "r²SCAN's binding at each unlike place that it relaxed, with the charge 0 there and in the perfect crystal.", "columns": ["x from the core's middle (Å)", "y", "the clean site's volume (% over the crystal's)", "nearest atoms", "binding (eV)"], "rows": [[2.9, 0.1, 0.4, "4 Te at 2.66–2.79 Å", 0.16], [2.3, 0.1, 0.4, "4 Te at 2.63–2.81 Å", 0.1], [0.6, -3.4, 1.4, "4 Te at 2.60–2.70 Å", 0.07], [-2.3, 3.8, -1.7, "4 Te at 2.64–2.67 Å", 0.07], [-4.7, 0.3, -1.4, "4 Te at 2.63–2.70 Å", 0.07], [4.4, -3.4, 0.1, "4 Te at 2.59–2.69 Å", 0.03], [-0.6, 0.3, 12.7, "4 Te at 2.55–2.84 Å", 0.02], [10.6, -10.4, 0.2, "4 Te at 2.64–2.65 Å", 0.01, "between the dislocations"]]}, "structures_in_r²SCAN": {"about": "Of the main states. Atoms are given in Å from the guest, with z along the line, and at the core y normal to {111}. The crystal's nearest neighbours are 2.65 Å apart. A Löwdin charge depends on its basis, and suits only a comparison of the two places.", "clean_core": {"period_ang": 4.32, "in_8.65_ang_of_line": {"rings_of_3_4_5_or_7_atoms": {}, "atoms_without_their_four_usual_neighbours": {"Te bonded to 3 Zn": 2, "Zn bonded to 3 Te": 2}}, "shortest_and_longest_bonds_ang": {"Zn–Te": [2.5, 2.8]}, "least_and_greatest_bond_angle_deg": [86, 134]}, "at_the_core": {"ang_from_the_core's_middle": 2.9, "clean_site's_Voronoi_volume_percent_over_the_crystal's": 0.4, "clean_site's_neighbours": {"Te": 4}, "electron's_potential_energy_at_the_clean_site_over_the_far_atoms'_eV": 0.14, "nearest_atoms": "4 Te at 2.66–2.79 Å", "ang_off_its_site": 0.06, "host_atoms_that_moved_over_0.3_bonds": 0, "Lowdin_charge_e": 0.91, "moment_added_to_the_cell_muB": 4.0, "guest's_Hirshfeld_moment_muB": 3.47, "atoms": ["Fe 0.00 0.00 0.00", "Te -2.17 -0.81 -1.30", "Te 1.48 -0.84 2.04", "Te -0.08 2.62 0.82", "Te 1.41 -0.88 -2.24", "Te -2.09 -0.79 3.05", "Zn -1.31 3.60 -1.24", "Zn 1.47 -3.47 1.64", "Zn -4.09 0.40 -0.25", "Zn -2.28 -3.40 -0.98", "Zn 0.08 0.01 4.31", "Zn 2.40 3.55 0.58", "Zn 0.06 -0.01 -4.34", "Te -0.07 2.62 -3.52", "Zn 3.86 0.06 -2.15", "Zn 3.92 0.07 2.17", "Te -1.02 -4.33 1.22", "Zn 1.46 -3.49 -2.67"]}, "in_the_perfect_crystal": {"nearest_atoms": "4 Te at 2.64–2.65 Å", "ang_off_its_site": 0.0, "host_atoms_that_moved_over_0.3_bonds": 0, "Lowdin_charge_e": 0.9, "moment_added_to_the_cell_muB": 4.0, "guest's_Hirshfeld_moment_muB": 3.45, "relaxation_volume_from_the_cell's_pressure_ang3": 0.3, "atoms": ["Fe 0.00 0.00 0.00", "Te 1.24 -0.89 2.16", "Te 1.25 -0.87 -2.16", "Te 0.01 2.65 -0.01", "Te -2.49 -0.89 0.01", "Zn -3.74 0.00 -2.16", "Zn 1.25 -3.53 -2.16", "Zn 3.74 0.00 2.16", "Zn -1.25 3.53 2.16", "Zn 0.00 0.00 -4.33", "Zn 0.00 0.00 4.33", "Zn 2.50 3.54 0.00", "Zn 3.75 0.00 -2.17", "Zn 1.25 -3.53 2.17", "Zn -1.25 3.54 -2.17", "Zn -2.50 -3.53 0.00", "Zn -3.75 0.00 2.17"]}}, "run_times": ["r²SCAN relaxation of the host alone in the dipole's cell, with a search for lower electronic states, in our DFT code (576 atoms): 56 s on one H100.", "a search of a defect's sites and shapes, with the learned potential PET-OMat, 2 runs (576 atoms): 147 to 188 s each on 16 vCPUs (AMD EPYC 9755).", "r²SCAN relaxation of the defect in the dipole's cell, with a search for lower electronic states, in our DFT code, 26 runs (576 atoms): 103 to 529 s each on one H100.", "relaxations with a learned potential, and not DFT, 10 runs (576 atoms): 3 to 9 s each on one shared H100.", "r²SCAN relaxation of the host after the guest has left, in the dipole's cell, with a search for lower electronic states, in our DFT code, 2 runs (576 atoms): 55 to 72 s each on one H100.", "HSE06 single point of the defect in the dipole's cell, with a search for lower electronic states, in our DFT code, 3 runs (576 atoms): 646 to 704 s each on one H100.", "HSE06 single point of the host alone in the dipole's cell, with a search for lower electronic states, in our DFT code (576 atoms): 124 s on one H100.", "r²SCAN relaxation of carriers that the clean core traps, in the dipole's cell, with a search for lower electronic states, in our DFT code, 8 runs (576 atoms): 65 to 171 s each on one H100.", "HSE06 single point of carriers that the clean core traps, in the dipole's cell, with a search for lower electronic states, in our DFT code (576 atoms): 128 s on one H100.", "dielectric-dependent r²SCAN hybrid single point of the defect in the dipole's cell, with a search for lower electronic states, in our DFT code (576 atoms): 771 s on one H100.", "dielectric-dependent r²SCAN hybrid single point of the host alone in the dipole's cell, with a search for lower electronic states, in our DFT code (576 atoms): 191 s on one H100.", "r²SCAN relaxation of the host alone in the perfect supercell, with a search for lower electronic states, in our DFT code (576 atoms): 49 s on one H100.", "r²SCAN relaxation of the defect in the perfect supercell, with a search for lower electronic states, in our DFT code, 5 runs (576 atoms): 112 to 215 s each on one H100.", "HSE06 single point of the defect in the perfect supercell, with a search for lower electronic states, in our DFT code, 2 runs (576 atoms): 207 to 998 s each on one H100.", "HSE06 single point of the host alone in the perfect supercell, with a search for lower electronic states, in our DFT code (576 atoms): 127 s on one H100.", "HSE06 single point of the defect in the perfect supercell, with a search for lower electronic states, in our DFT code, which lacked memory, which ended unfinished: 3,025 s on 32 vCPUs (AMD EPYC).", "HSE06 single point of the defect in the perfect supercell, with no search for lower electronic states, in our DFT code (576 atoms): 300 s on one H100.", "HSE06 single point of the defect in the perfect supercell, at another total spin and with no search for lower electronic states, in our DFT code, 2 runs (576 atoms): 110 to 458 s each on one H100.", "dielectric-dependent r²SCAN hybrid single point of the defect in the perfect supercell, with a search for lower electronic states, in our DFT code (576 atoms): 1,073 s on one H100.", "dielectric-dependent r²SCAN hybrid single point of the host alone in the perfect supercell, with a search for lower electronic states, in our DFT code (576 atoms): 191 s on one H100.", "HSE06 single point of the defect in the dipole's cell, with a search for lower electronic states, in our DFT code, which lacked memory, which ended unfinished: 4,816 s on 32 vCPUs (AMD EPYC).", "HSE06 single point of the defect in the dipole's cell, with no search for lower electronic states, in our DFT code (576 atoms): 256 s on one H100.", "HSE06 single point of the defect in the dipole's cell, at another total spin and with no search for lower electronic states, in our DFT code, 2 runs (576 atoms): 157 to 498 s each on one H100."]}